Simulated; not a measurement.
{"formula": "InSbSeS2", "space_group": "P2_1/m", "property": "one free layer's structure and bands, and the energy to peel it off the crystal", "method": {"name": "r²SCAN+rVV10, with HSE06 for the gap that is marked so", "program": "dft", "known_error": "In our tests its exfoliation energies lay within the wide scatter of measurements for three crystals and 35% under the one measurement for a fourth, the gaps of 11 monolayers were on average a fifth narrower than tunnelling spectra give on a substrate (which itself narrows them), and the ionisation energies of three dichalcogenides were within 0.15 eV of the usual values on a substrate, so that with the narrow gaps their affinities came out 0.4 to 0.6 eV too large, while wide-gap BN's ionisation energy was 1.5 eV too small. Those tests were all without HSE06."}, "notes": ["Energies are for each Å² that the layer has in the crystal.", "X lies along the layer's a, and Y along its b.", "Here k is in the reciprocal vectors of the layer's cell.", "The layer's other figures leave out spin–orbit coupling.", "The shortest contact between the crystal's layers is Se–S.", "The layer was relaxed with about 14 Å of vacuum between its images, keeping its symmetry, and wasn't tested for distortions or unstable vibrations. Its cell is converged to about 0.3% by its stress, with any steps made between relaxations in fixed cells.", "The space group and the ground state are the bulk crystal's, as are the sizes of the errors in the later notes, though their warnings about the method hold for the layer too.", "The remaining notes are on the crystal's structure and ground state.", "The gap in r²SCAN+rVV10 is typically 20 to 30% too narrow, by our tests."], "caution": "Some of these results are doubtful; see the notes after them.", "values": {"exfoliation_energy_meV_per_Å2": 28.8, "exfoliation_energy_meV_per_atom": 121, "layer_band_gap_eV": 1.78, "layer_gap_is_direct": null, "layer_least_direct_gap_eV": 1.84, "layer_least_direct_gap_at": "a point 0.8 of the way from Γ to X", "layer_band_gap_hse06_eV": 2.17, "layer_band_gap_with_spin_orbit_eV": 1.74, "layer_ionisation_energy_eV": 6.02, "layer_electron_affinity_eV": 4.24, "layer_magnetic_order": "none", "layer_thickness_between_outermost_nuclei_Å": 5.79, "layer_strain_when_freed_percent": {"least": 1.6, "greatest": 1.7}, "layer_spacing_in_the_crystal_Å": 6.23, "shortest_contact_between_layers_Å": 3.2}, "structure": {"free_layer": {"layer_group_in_its_standard_setting": "p2_1/m11", "cell": {"a": 5.421, "b": 8.03, "gamma": 90.0}, "columns": ["element", "x", "y", "height_Å"], "atoms": [["In", 0.75, 0.3638, -0.716], ["In", 0.25, 0.6362, 0.716], ["Sb", 0.75, 0.9343, -1.458], ["Sb", 0.25, 0.0657, 1.458], ["Se", 0.75, 0.1944, -2.894], ["Se", 0.25, 0.8056, 2.894], ["S", 0.25, 0.9151, -0.72], ["S", 0.25, 0.3812, -0.575], ["S", 0.75, 0.6188, 0.575], ["S", 0.75, 0.0849, 0.72]], "relaxed_in": "r²SCAN+rVV10"}, "bulk_crystal": {"cell": {"a": 6.314, "b": 5.334, "c": 7.893, "beta": 99.1}, "sites": [["In", "2e", 0.1233, 0.25, 0.3747], ["Sb", "2e", 0.2368, 0.25, 0.9385], ["Se", "2e", 0.4739, 0.25, 0.2506], ["S", "2e", 0.8897, 0.25, 0.0651], ["S", "2e", 0.9236, 0.25, 0.6166]], "relaxed_in": "r²SCAN+rVV10", "starting_structure": "a calculated one from the Alexandria database"}}, "ground_state": {"method": "r²SCAN+rVV10", "program": "dft", "energy_above_hull_meV_per_atom": 123, "magnetic_order": "none"}, "notes_on_the_results": {"notes": ["The layer's gap comes out indirect, with its valence top at a point near k = (0.43, 0.5) and its conduction bottom at a point 0.8 of the way from Γ to X, but by under 0.1 eV, too little for the method to settle.", "In HSE06, by the DFT code, at the same positions and without spin–orbit coupling, the layer's gap is 2.17 eV, direct or nearly so. The crystal's gap in HSE06 is 1.72 eV.", "In the DFT code's r²SCAN+rVV10, the layer's gap is 1.74 eV with spin–orbit coupling and 1.78 eV without."]}, "run_times": {"this_property": ["r²SCAN+rVV10 single point, 9 runs (10 atoms): from 12 s (75 k-points) to 18 s (15 k-points, cell with vacuum) on 4 vCPUs (AMD EPYC), summing to 2.1 min.", "r²SCAN+rVV10 relaxation in a fixed cell, 5 runs (10 atoms, 15 k-points, cell with vacuum): from 9 s (5 steps) to 14 s (8 steps) on 16 vCPUs (AMD EPYC), summing to 63 s.", "r²SCAN+rVV10 single point with band energies, 4 runs (10 atoms, cell with vacuum): from 17 s (15 k-points, bands at 62 k-points) to 21 s (12 k-points, bands at 62 k-points) on 16 vCPUs (AMD EPYC), summing to 77 s.", "r²SCAN+rVV10 single point with band energies, 2 runs (10 atoms, bands at 10 k-points, cell with vacuum): 23 s (15 k-points) and 23 s (12 k-points) on 4 vCPUs (AMD EPYC).", "HSE06 single point with band energies (10 atoms, 12 k-points, bands at 8 k-points, cell with vacuum): 24 s on 32 vCPUs (AMD EPYC).", "HSE06 single point with band energies (10 atoms, 75 k-points, bands at 9 k-points): 24 s on 16 vCPUs (AMD EPYC).", "r²SCAN+rVV10+SOC single point with band energies (10 atoms, 8 k-points, bands at 15 k-points, cell with vacuum): 16 s on 16 vCPUs (AMD EPYC).", "Together these used 72 vCPU-minutes."]}}